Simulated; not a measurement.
{"formula": "Ba6S5F", "space_group": "C2/m", "property": "orbital make-up of the electronic states", "method": {"name": "r²SCAN+rVV10, with Löwdin's projections of the states", "program": "our DFT code", "known_error": "In our tests on 61 crystals, our DFT code and VASP agreed within 0.05 eV on a centre and 1 point on a share nine times in ten, but another choice of orbitals often changes a share by 10 to 60% of itself, and typically moves a centre by 0.1 eV, or by 0.3 for an early metal's d and 0.7 for a metal's p."}, "notes": ["Our DFT code projects the states on free atoms' orbitals, made orthogonal by Löwdin's method, and our own script averages over energy, so counts and shares are approximate.", "A shell's centre is the mean energy of the middle 80% of its filled states, over all its element's atoms, and its marks are the means around their 10% and 90% points. Its count includes its share of the bonds, so a formally empty shell has one too.", "What a shell has below the lowest energy that is counted, as in the 2s bands of N, O and F, is left out, so its count can be short.", "Energies are from the Fermi level, and states are counted down to −12 eV, or −17 for Ba 5p. A shell may have gaps between its marks, so its centre is a mean and needn't be a level. Weight in a distant band can pull a mark far out, and the centre too.", "Densities of states are of both spins, and are converged to about 5%, except beside narrow peaks and in dips. Those at the Fermi level are averaged over about 0.1 eV, so beside a steep edge they take in its tail.", "The rest of the states lies in shells that aren't named, such as most elements' outer s, or in no orbital, as between the atoms. Most metals' empty p shells aren't projected on, so their neighbours' counts and shares take in part of that weight.", "The empty d shell of Ba is projected on for the shares, and not for the counts.", "The d shell of Ba is wide enough to take in part of the neighbours' states, so its weight at the Fermi level can be too high.", "These states are calculated without spin–orbit coupling, which would split Ba 5p."], "values": {"filled_shells": {"Ba 5p": {"electrons_per_atom": 6.0, "centre_eV": -14.51, "lower_mark_eV": -15.3, "upper_mark_eV": -13.4}, "S 3p": {"electrons_per_atom": 5.3, "centre_eV": -3.78, "lower_mark_eV": -4.4, "upper_mark_eV": -3.3}, "F 2p": {"electrons_per_atom": 5.8, "centre_eV": -6.81, "lower_mark_eV": -6.8, "upper_mark_eV": -6.8}}, "states_at_the_fermi_level_per_eV_per_atom": 0.23, "mean_states_per_eV_per_atom_in_ranges_from_the_fermi_level": {"−1.5 to 0 eV": 0.056, "−0.3 to 0 eV": 0.19, "0 to 0.3 eV": 0.28, "0 to 1.5 eV": 0.51}, "shares_at_the_fermi_level_percent": {"Ba 5d": 93, "S 3p": 3, "the rest": 4}, "states_at_the_fermi_level_per_eV_per_atom_of_its_element": {"Ba 5d": 0.42, "S 3p": 0.019, "F 2p": 0.009}}, "structure": {"cell": {"a": 7.675, "b": 13.299, "c": 7.686, "beta": 109.51}, "sites": [["Ba", "4i", 0.2539, 0, 0.7484], ["Ba", "8j", 0.2469, 0.3356, 0.7478], ["S", "2a", 0, 0, 0], ["S", "4g", 0, 0.3308, 0], ["S", "4h", 0, 0.1663, 0.5], ["F", "2d", 0, 0.5, 0.5]], "relaxed_in": "r²SCAN+rVV10", "starting_structure": "a calculated one from the Alexandria database"}, "ground_state": {"method": "r²SCAN+rVV10", "program": "our DFT code", "energy_above_hull_meV_per_atom": 53, "magnetic_order": "none"}, "notes_on_the_results": {"notes": ["Within 1.5 eV of the Fermi level the density of states, per eV and atom and averaged over about 0.1 eV, is highest (0.85) at the upper end of that range. Unaveraged, it is under 0.002, as in a gap or a very light band, from about −3.10 to −0.60 eV.", "The remaining notes are on the crystal's structure and ground state.", "The ground state's Fermi level lies about 0.6 eV above a gap of about 2.5 eV, with 1 electron between them for every 12 atoms."]}, "run_times": {"this_property": ["Our DFT code, r²SCAN+rVV10 single point with density of states, 2 runs (12 atoms, 180 k-points, 1,089-point k-mesh for the density of states): 57 to 59 s each on 16 vCPUs (AMD EPYC).", "Of these, the runs added for the analysis of the shells (methods run: r²SCAN+rVV10) used 15 vCPU-minutes.", "Of these, the runs added for the analysis of the Fermi level (methods run: r²SCAN+rVV10) used 16 vCPU-minutes.", "A calculation may also rest on runs that weren't added for it."]}}